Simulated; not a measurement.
{"formula": "VSb(PO4)2", "space_group": "P2_1/m", "property": "Mössbauer parameters", "of": {"nucleus": "121Sb"}, "method": {"name": "r²SCAN", "program": "dft", "known_error": "In our tests its isomer shifts missed 16 measured ones by 0.5 mm/s on average, and its quadrupole couplings missed 83 measured ones of various elements, three of them Sb's, by 10% in the median."}, "notes": ["The parameters are for atoms at rest. Velocities are for the γ ray of 37.13 keV. They are calculated without the U, on the structure and in the magnetic order that r²SCAN+U gave. The coupling is eQVzz, for the ground level's tabulated quadrupole moment Q of −543 mb (Stone, IAEA, INDC(NDS)-0833, 2021).", "The hyperfine field rests on the calculated magnetic order, leaves out its orbital and dipolar parts, and isn't given as a value. At Sb in Pd₂MnSb it was 15% too large (Phys. Rev. C 13, OSTI 7362589).", "The isomer shift is against InSb, from the density at the nucleus by a straight line that is fitted to the measured shifts of 16 sites. In our tests that line put InSb itself at +0.47 mm/s, and not at zero. How well it ranks similar crystals hasn't been tested.", "Spin–orbit coupling is left out, which can move the gradients at and beside Sb. In our tests it moved some heavy elements' by next to nothing, and Bi's in Bi₂Se₃ by over half.", "The gradients are those of the magnetic state, whose order, uneven filling of the orbitals or slight distortion can give a site a gradient or an asymmetry that the structure's symmetry forbids.", "The remaining notes are on the crystal's structure and ground state.", "In our tests on oxides, the gap in r²SCAN with a U missed measured ones by 0.5 eV on average, and was about as often too wide as too narrow.", "r²SCAN+U can choose the wrong magnetic order, or give one to a crystal that really has none."], "caution": "The crystal's structure or ground state is in some doubt; see the notes after the results.", "structure": {"cell": {"a": 4.904, "b": 5.867, "c": 11.098, "beta": 102.43}, "sites": [["V", "2e", 0.0508, 0.25, 0.3063], ["Sb", "2e", 0.4999, 0.25, 0.7821], ["P", "2e", 0.5435, 0.25, 0.1244], ["P", "2e", 0.8989, 0.25, 0.5759], ["O", "2e", 0.2198, 0.25, 0.6199], ["O", "2e", 0.2688, 0.25, 0.1653], ["O", "2e", 0.5213, 0.25, 0.9886], ["O", "2e", 0.8221, 0.25, 0.4373], ["O", "4f", 0.2217, 0.5394, 0.3672], ["O", "4f", 0.2643, 0.5489, 0.8085]], "relaxed_in": "r²SCAN+U (U = 1 eV on V)", "starting_structure": "a calculated one from the Materials Project"}, "values": {"sites": {"Sb": {"isomer_shift_mm_per_s": -8.25, "quadrupole_coupling_mm_per_s": 11.92, "Vzz_1e21_V_per_m2": -27.2, "asymmetry": 0.28, "Vzz_axis": "at 33° to its shortest bond (to O)", "contact_hyperfine_field_T": null}}}, "ground_state": {"method": "r²SCAN+U", "program": "dft", "energy_above_hull_meV_per_atom": 79, "magnetic_order": "antiferromagnetic"}, "notes_on_the_results": {"notes": ["At Sb the calculation gives a contact hyperfine field of zero.", "By Löwdin's projections, Sb's valence shell holds 1.81 s and 1.60 p electrons, of which the p orbital along the axis of Vzz holds 0.65 electrons, and the two across it 0.48 each on average. These counts move charge from anions to cations, so they compare only between sites with like neighbours, and to about 0.03 electron. In our tests an imbalance of under 0.2 electron followed the gradient poorly. In a few test crystals an s electron was worth about −19 mm/s of shift, and a p electron +1.", "The remaining notes are on the crystal's structure and ground state.", "The electrons with a U may settle in several states, and this is the lowest that a search found in this cell."]}, "run_times": {"this_property": ["r²SCAN single point, 3 runs (24 atoms, spin-polarised): from 33 s (36 k-points) to 88 s (140 k-points) on 16 vCPUs (AMD EPYC), summing to 3.3 min.", "r²SCAN single point with electric field gradients (24 atoms, 140 k-points, spin-polarised): 66 s on 16 vCPUs (AMD EPYC).", "Together these used 71 vCPU-minutes."]}}